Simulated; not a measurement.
{"fragment": "AlCl3", "formula": "AlCl3", "covered_by": "Me-amd*, 5 in the cell, or 2.5 a nm²", "abbreviations": {"Me-amd": "N,N'-dimethylacetamidinate, C4H9N2"}, "face": "Al₃Sc(111)", "about": "Part of a network of reactions for the thermal atomic layer deposition of Al3Sc on itself. The slab was cut from the crystal at rev-vdW-DF2's lattice (a = 4.094 Å), and is 7.3 Å thick, with its lowest 50% of atoms held and Al and Sc outermost. In rev-vdW-DF2 it had the lowest surface energy of 9 endings of 5 low-index faces that aren't polar, each in its smallest cell, at chemical potentials midway between those of the film's equilibria with its two neighbouring solids. In rev-vdW-DF2's tests of this slab with Cl, CO and an adatom, a finer k-mesh than the energies' moved an energy of adsorption by up to 0.03 eV (2.3%), a wider cell (where the site was the same) by 0.04 eV (2.8%), and more held layers by 0.11 eV (7.6%), where the percentages are of those energies' mean size.", "method": "Plane-wave PAW DFT in our DFT code. rev-vdW-DF2 made the structures and vibrations, from starts that learned potentials proposed, and r²SCAN+rVV10, optB88-vdW and RPBE are single points on those structures. optB88-vdW is close kin to rev-vdW-DF2, so their agreement shows little. RPBE has no dispersion, so it binds large fragments too weakly, to the slab and to each other. A star marks what is adsorbed. Energies are electronic, with no zero-point energy unless they say so. PET-MAD ran with D3 dispersion. The slab is Al84Sc28, with its lowest 56 atoms held, in a cell of 2.03 nm² by 27.5 Å, with a dipole correction. Its k-mesh is 2×2 shifted for structures and 2×2 shifted for energies, which are extrapolated from a Gaussian smearing of 0.2 eV. Each energy had a search for lower electronic states. rev-vdW-DF2's also tested for a magnet, and the other methods have spin only where it found one. In a bond or a structure the slab's atoms are marked (s) and the layer's (l), and z is from the slab's highest atom under the layer alone. Atoms count as bonded within 1.22 times the sum of their covalent radii plus 0.1 Å, and hollows of different stacking aren't told apart. Wavenumbers are with the slab held still, so by the reduced mass the stretch of a bond to one of its atoms is too low, by up to about half where that atom is much the lighter. The layer is held still too, so the stretch of a heavy atom's bond to one of its light atoms can be several times too low. The layer's copies are spectators, and whatever the equation names is added to them. Every structure has that same count, which stay whole on the slab but are arranged anew, and its energy is taken against the layer alone, as its own search arranged it, which needn't be the lowest way. What is added can squeeze the spectators into the rest of a small cell, which can cost more than on a wide face at this coverage. Only a metal atom that is added, bare or in a complex, may bond to spectators, and not if one of its ligands is their like. Any other bond to one counts as another species, and so as another step. Whether such a layer would form, or last at a process's temperature, isn't tested here.", "the_layer_alone_in_rev-vdW-DF2": {"copies_by_their_bonds": {"N to 1 Al; N to 1 Sc": 2, "C to 1 Al and 1 Sc; N to 1 Al and 1 Sc (×2)": 2, "C to 1 Sc; N to 1 Al and 1 Sc (×2)": 1}}, "known_errors": ["Against 9 binding energies of H, O and small molecules on Ru, Rh and Ir, derived from measurements, the mean absolute error was 0.33 eV (29% of the mean size) in rev-vdW-DF2, 0.49 (43%) in r²SCAN+rVV10, 0.33 (29%) in optB88-vdW and 0.29 (25%) in RPBE. In rev-vdW-DF2, all of them were too strong. RPBE's error is mostly that of NH₃ and two alkanes, which it binds too weakly or not at all. In rev-vdW-DF2, 7 differences between them of over 0.2 eV (0.61 on average) were 25% off, and 100% had the right sign. So rev-vdW-DF2 missed our pass mark (0.2 eV and 25%, with differences under 50% off and 85% right in sign). Trends between faces are barely tested. No measured case had a halogen, a precursor or a large ligand, or was on Mo or a compound.", "In all 26 whole reactions that were checked against tabulated enthalpies (of metal halides, carbonyls and RuO₄), all four methods put the way from the gaseous precursor to the film too far uphill, by a mean 1.6 to 1.9 eV a molecule (47% to 57% of the mean size). Their spread doesn't show this error, and how it's shared among the steps is unknown.", "That check is of clean faces. Among spectators only two values were checked, water's binding among O on Ru and CO's barrier to burning among O on Rh (with 0.44 of a layer, against the measured 0.5), and the mean absolute error was 0.18 eV (20% of the mean size) in rev-vdW-DF2, 0.33 (37%) in r²SCAN+rVV10, 0.18 (21%) in optB88-vdW and 0.27 (30%) in RPBE. These are too few for a pass.", "A lower arrangement may exist. A fragment that is no step's reactant has seldom had such a start.", "Of 161 random states and tops on covered faces, a search twice as long from another seed found one lower by over 0.1 eV for 29 (18%), by 1.12 eV at most, and only a higher one for 25. It found one for 1 of the 2 that had none.", "In 14 random cases with no spin in the narrower cells, VASP's r²SCAN+rVV10 gave the saddles' heights over their two ends within 0.008 eV of this program's on average (1.0% of their mean size), and 0.04 eV at worst."], "search": "The learned potential PET-MAD relaxed 56 starts, and then 32 changes to the lowest. The starts brought the free molecule down onto the layer or into a hole in it, or took its poses from the clean face, so a lower form may lie behind a barrier. Another learned potential relaxed the lowest again. DFT relaxed 5 of the proposed structures.", "reaction": "AlCl3(g) → AlCl3*", "its_energy_eV": {"covered": {"rev-vdW-DF2": -1.82, "r²SCAN+rVV10": -2.02, "optB88-vdW": -1.96, "RPBE": 0.28, "range": "2.30 eV, 151% of their mean size (0.20 eV without RPBE)", "signs": "differ, but only by RPBE's"}, "clean": {"rev-vdW-DF2": -1.8, "r²SCAN+rVV10": -1.85, "optB88-vdW": -1.84, "RPBE": -0.9}}, "rise_from_the_clean_face_eV": {"rev-vdW-DF2": -0.02, "r²SCAN+rVV10": -0.17, "optB88-vdW": -0.12, "RPBE": 1.19, "range": "1.36 eV, 363% of their mean size (0.15 eV without RPBE)", "signs": "differ, but only by RPBE's"}, "entrance": "PET-MAD pressed the molecule through the layer onto the slab and lifted it off in several ways, and DFT relaxed only the highest point of the lowest one or two, with the height of its centre held and springs that keep its bonds from stretching far, which can raise it. A point whose layer then moved by over 0.8 Å is passed over, so the easiest way in may be lower. It lay 5.8 Å from the slab, and at -0.24 eV against the free molecule in rev-vdW-DF2. So no clear barrier over the gas was seen, but the potential may hide one further in. The layer moved by up to 0.5 Å in that relaxation, so a point further in may lie higher.", "in_rev-vdW-DF2": {"bonded": "Al to 1 Al and 1 Sc; Cl to 1 Sc", "bonded_on_the_clean_face": "Al to 2 Al and 1 Sc; Cl to 1 Al and 1 Sc; Cl to 1 Sc", "bonds_to_the_slab_Å": {"Al1–Al(s)": [2.71], "Al1–Sc(s)": [3.02], "Cl4–Sc(s)": [2.66]}, "own_bonds_Å": {"Al1–Cl2": 2.18, "Al1–Cl3": 2.18, "Al1–Cl4": 2.26}, "bader_charge_e": -0.97, "bader_charges_e": {"Al1": 1.51, "Cl2": -0.83, "Cl3": -0.82, "Cl4": -0.83}, "work_function_eV": {"the_layer_alone": 2.73, "with_it": 3.54}, "wavenumbers_cm-1": "26 59 68 82 90 128 139 156 216 335 413 447", "to_the_nearest_spectators_Å": ["Cl4–H(l) 2.89", "Cl4–H(l) 2.94", "Cl2–H(l) 3.04"], "structure_Å": "Al1 0.00 0.00 2.17; Cl2 -1.79 -0.59 3.25; Cl3 1.13 1.36 3.44; Cl4 1.42 -1.76 2.23; Sc(s) 1.33 -1.05 -0.33; Al(s) -0.85 0.85 -0.26; H(l) 3.78 -3.19 3.11; H(l) -0.32 -4.13 2.12; H(l) -4.51 -1.93 3.06"}, "notes": ["Some of the clean face's values are from a cell of another width."], "run_times": ["a search for a fragment's layers with the learned potential PET-MAD (247 atoms): 7,625 s on 16 vCPUs (AMD EPYC).", "anneals by molecular dynamics, and relaxations with a learned potential, and not DFT (187 atoms): 129 s on one shared H100.", "relaxations with a learned potential, and not DFT, 2 runs (187 to 191 atoms): 2 to 4 s each on one shared H100.", "rev-vdW-DF2 relaxation of a slab in our DFT code, 10 runs (187 to 191 atoms): 252 to 1,384 s each on 16 vCPUs (AMD EPYC, Intel Xeon).", "rev-vdW-DF2 single point on a slab in our DFT code, with a search for lower electronic states, 6 runs (187 to 191 atoms): 88 to 436 s each on 16 vCPUs (AMD EPYC, Intel Xeon).", "a search for a fragment's poses with the learned potential PET-MAD (116 atoms): 806 s on 16 vCPUs (Intel Xeon).", "a search for a fragment's poses among spectators with the learned potential PET-MAD (191 atoms): 2,198 s on 16 vCPUs (Intel Xeon).", "r²SCAN+rVV10 single point on a slab in our DFT code, with a search for lower electronic states, 4 runs (187 to 191 atoms): 130 to 667 s each on 16 vCPUs (AMD EPYC, Intel Xeon).", "optB88-vdW single point on a slab in our DFT code, with a search for lower electronic states, 4 runs (187 to 191 atoms): 56 to 151 s each on 16 vCPUs (AMD EPYC, Intel Xeon).", "RPBE single point on a slab in our DFT code, with a search for lower electronic states, 4 runs (187 to 191 atoms): 38 to 82 s each on 16 vCPUs (AMD EPYC, Intel Xeon).", "rev-vdW-DF2 force constants of an adsorbate by finite differences in our DFT code (191 atoms): 623 s on 16 vCPUs (AMD EPYC).", "rev-vdW-DF2 relaxation with a molecule's height held in our DFT code, with the learned potential PET-MAD choosing the steps, 2 runs (191 atoms): 156 to 220 s each on 16 vCPUs (AMD EPYC)."]}